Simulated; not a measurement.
{"formula": "K2PaPuSe4", "space_group": "P2/m", "property": "magnetic ground state among collinear orders", "method": {"name": "r²SCAN+rVV10", "program": "dft", "known_error": "On compounds of Ce, Yb and the actinides in our tests, it told rightly whether a magnet has a net moment or is an antiferromagnet in 29 of 41, and gave moments to 30 of 43 that have no magnetic order."}, "notes": ["The moments are spins alone, and a site's is that within a sphere whose radius is about 0.4 of its atom's shortest bond.", "A label such as Se1 counts that element's sites, in the structure's order.", "The values with spin–orbit coupling rest on a further run, with no atom moved and the spins started along c. All the others leave it out. A small change in an actinide's spin doesn't show that the coupling matters little.", "The polarisation is averaged over about 0.1 eV.", "Few compounds of Pa have been made, so a missing competing phase is likelier than usual.", "A partly filled 5f shell has several states in r²SCAN, and a calculation can end in one that is up to 0.1 eV per atom above the lowest, with another gap and another ranking of the magnetic orders.", "The moments on protactinium and plutonium are the spins alone, without the orbital moment, which opposes the spin and is usually as large or larger. The real moments on protactinium and plutonium, and their order, may be quite different, or they may vanish. With five 5f electrons plutonium's real moment is about 1 μB at most, and with six it is zero, so a larger spin here doesn't mean a larger real moment.", "r²SCAN+rVV10 can give a metal moments that are too large, or that the real one lacks, and can choose the wrong order."], "caution": "Some of these results are doubtful; see the notes after them.", "structure": {"cell": {"a": 7.384, "b": 4.247, "c": 7.984, "beta": 107.8}, "sites": [["K", "1a", 0, 0, 0], ["K", "1e", 0.5, 0.5, 0], ["Pa", "1f", 0, 0.5, 0.5], ["Pu", "1g", 0.5, 0, 0.5], ["Se", "2m", 0.2321, 0, 0.713], ["Se", "2n", 0.2547, 0.5, 0.2862]], "relaxed_in": "r²SCAN+rVV10", "starting_structure": "a calculated one from the Alexandria database"}, "values": {"magnetic_order": "ferromagnetic", "kind_of_order_is_decided_in_this_method": false, "net_moment_μB_per_formula_unit": 7.0, "magnetisation_T": 0.34, "site_moments_μB": {"Pa": 1.23, "Pu": 5.1, "Se1": -0.04, "Se2": -0.05}, "spin_polarisation_at_fermi_level_percent": 100, "whole_band_gap_of_the_insulating_spin_eV": 2.83, "with_spin_orbit": {"sizes_of_spin_moments_μB": {"Pa": 1.15, "Pu": 4.87}, "net_spin_moment_μB_per_formula_unit": 6.76}, "without_it_on_the_same_k_points": {"sizes_of_spin_moments_μB": {"Pa": 1.23, "Pu": 5.1}, "net_spin_moment_μB_per_formula_unit": 7.0}, "list_of_orders": [{"order": "parallel spins", "energy_meV_per_magnetic_atom": 0}, {"order": "spins opposed in none of the Pa–Pa pairs at 4.25 Å, none of the Pa–Pu pairs at 4.26 Å and half of the Pa–Pa pairs at 7.98 Å", "energy_meV_per_magnetic_atom": 0.6}, {"order": "spins opposed in none of the Pa–Pa pairs at 4.25 Å, none of the Pa–Pu pairs at 4.26 Å and all of the Pa–Pa pairs at 7.98 Å", "energy_meV_per_magnetic_atom": 1.8}, {"order": "spins opposed in all of the Pa–Pa pairs at 4.25 Å, half of the Pa–Pu pairs at 4.26 Å and none of the Pa–Pa pairs at 7.98 Å", "energy_meV_per_magnetic_atom": 49}, {"order": "Pa opposed to Pu (spins opposed in none of the Pa–Pa pairs at 4.25 Å, all of the Pa–Pu pairs at 4.26 Å and none of the Pa–Pa pairs at 7.98 Å) (0.4 μB on Pa)", "energy_meV_per_magnetic_atom": 96}]}, "ground_state": {"method": "r²SCAN+rVV10", "program": "dft", "energy_above_hull_meV_per_atom": 16}, "notes_on_the_results": {"notes": ["By their coarse meshes of k-points, the list's energies can be several meV off.", "The magnetic order is undecided, since the lowest states are too close to rank with confidence. One of them has opposed spins and no net moment, and the values are for another.", "This is the lowest state found from 12 collinear starts. The list's distances and energies, per Pa or Pu atom, are from rougher runs with fewer k-points, on the structure relaxed from parallel spins. With the full k-points, and relaxed only where that promised a gain, the best other state of short period (spins opposed in none of the Pa–Pa pairs at 4.25 Å, none of Pa–Pu at 4.26 Å and all of Pa–Pa at 7.98 Å) lies 1.8 meV per Pa or Pu atom higher. An order that turns over less often, as with two layers up and two down, or unevenly, as with one spin in four, lies closer to parallel spins, at +0.8 meV per Pa or Pu atom with the full k-points, but isn't counted as the best other state. The list leaves out further states, from +38 up.", "It is a half-metal, with its gap in the minority spin. r²SCAN puts the filled 5f levels of protactinium and plutonium too high and the empty ones too low, which can close a gap, and then makes its magnetic order and spin polarisation unreliable."]}}